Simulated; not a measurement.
{"formula": "CsLu7S11", "space_group": "Cmce", "property": "the gap in a hybrid made for molecules, with unscreened exchange at long range", "method": {"name": "a long-range corrected hybrid, starting from the crystal as relaxed in r²SCAN+rVV10", "program": "dft", "settings": {"hybrid": "LC-wPBE"}, "run_in": "LC-ωPBE", "as_run": ["The DFT code calculated the crystal as relaxed in r²SCAN+rVV10, with no atom moved, in LC-ωPBE, which has no exact exchange at short range and 100% at long range, on PBE."], "in_general": "CAM-B3LYP (Yanai et al., 2004) and LC-ωPBE (Vydrov and Scuseria, 2006) lack a crystal's screening. Spin–orbit coupling and zero-point motion are left out. Allowing for those, in our tests CAM-B3LYP's gaps were 1 to 3 eV too wide in semiconductors and main-group oxides, and LC-ωPBE's 4 to 5, reaching 5 and 7 with partly filled d shells. CAM-B3LYP was within about 1 eV in alkali halides and alkaline-earth fluorides. The DFT code gives the levels and the moments. Our own scripts find the band edges, taking levels between the k-mesh's points from a like hybrid of shorter range."}, "notes": ["The DFT code calculated the crystal as relaxed in r²SCAN+rVV10, with no atom moved, in LC-ωPBE, which has no exact exchange at short range and 100% at long range, on PBE."], "structure": {"cell": {"a": 15.157, "b": 13.294, "c": 18.701}, "sites": [["Cs", "8f", 0, 0.0884, 0.0921], ["Lu", "8c", 0.25, 0.25, 0], ["Lu", "8d", 0.3764, 0, 0], ["Lu", "8f", 0, 0.0964, 0.6755], ["Lu", "16g", 0.127, 0.1742, 0.3269], ["Lu", "16g", 0.2434, 0.0797, 0.8409], ["S", "8e", 0.25, 0.2628, 0.25], ["S", "8f", 0, 0.0742, 0.4097], ["S", "8f", 0, 0.2377, 0.2464], ["S", "16g", 0.1263, 0.1612, 0.5824], ["S", "16g", 0.1277, 0.1727, 0.9166], ["S", "16g", 0.1294, 0.002, 0.7453], ["S", "16g", 0.2447, 0.0861, 0.4175]], "relaxed_in": "r²SCAN+rVV10", "starting_structure": "a measured one from the Crystallography Open Database"}, "values": {"band_gap_by_LC-ωPBE_in_eV": 7.56}, "notes_on_the_results": {"notes": ["Band gap (LC-ωPBE): 7.56 eV, indirect, from Γ to the zone-boundary point k = (1, 0, 0). The least direct gap is 7.68 eV, at the zone-boundary point k = (1, 0, 0). r²SCAN+rVV10's own gap is 2.16 eV, and its least direct gap is 2.25 eV. Here k is in the reciprocal axes of the conventional cell."]}, "run_times": {"this_calculation": ["LC-ωPBE single point (76 atoms, 4 k-points): 40 min on 32 vCPUs (Intel Xeon)."]}}